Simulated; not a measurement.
{"formula": "Fe2TiGe", "space_group": "P4/mmm", "property": "relaxed structure and formation energy", "method": {"name": "r²SCAN", "program": "dft", "known_error": "On magnetic metals in our tests, it missed measured formation enthalpies by 0.08 eV per atom and volumes by 2% on average. Its competing phases and elements may have used any of our builds. Put on one zero, their energies agreed within 0.13 meV per atom in nine of ten, but about one magnetic run in fifty ended in another state."}, "notes": ["A learned potential took the relaxation's first steps, and DFT finished it. No distortion of lower symmetry was looked for, except any that an order of spins or orbitals brings, so the crystal may be unstable against one.", "The hull is built from a list of measured and predicted phases of these elements, in the same method. Most of those were relaxed by a learned potential and then loosely by DFT, which in a few left the potential's cell as it was.", "In our tests the cohesive energies of 22 transition metals missed by 0.4 eV per atom on average, and a compound carries its elements' errors in proportion.", "The states at the Fermi level are averaged over about 0.1 eV.", "r²SCAN puts the magnetic metals Cr, Fe and Co too low in energy beside many of their compounds, so one that has been made can seem unstable, most of all where that element is among its competing phases. In our tests, the formation energies of CoSb, Co₂P, Zr₂Co, HfCo₂, FeGe, FeSi and Cr₃Si lay about 0.1 to 0.2 eV per atom above measured ones, but those of Pt's alloys with Cr or Fe (CrPt₃, FePt, FePt₃ and Fe₃Pt) lay about as far below.", "r²SCAN can give a metal moments that are too large, or that the real one lacks, and can choose the wrong order."], "caution": "Some of these results are doubtful; see the notes after them.", "values": {"formation_energy_eV_per_atom": -0.257, "energy_above_hull_meV_per_atom": 127, "cohesive_energy_eV_per_atom": 4.73, "band_gap_eV": 0.0, "states_at_fermi_level_per_eV_per_atom": 0.47, "unenhanced_sommerfeld_coefficient_mJ_per_K2_per_mol_of_atoms": 1.12, "density_g_per_cm3": 7.13, "volume_Å3_per_atom": 13.52, "magnetic_order": "ferrimagnetic", "kind_of_order_is_decided_in_this_method": true, "net_moment_μB_per_formula_unit": 4.34, "dimensions_of_bonding": 3, "is_polar": false, "nearest_neighbours_Å": {"Fe–Fe": 2.64, "Ti–Ge": 2.64}, "neighbours": {"Fe": "4 Fe at 2.64 Å, 4 Ti at 2.69 Å and 4 Ge at 2.69 Å [cuboctahedron]", "Ti": "4 Ge at 2.64 Å and 8 Fe at 2.69 Å [cuboctahedron]", "Ge": "4 Ti at 2.64 Å and 8 Fe at 2.69 Å [cuboctahedron]"}, "shortest_distances_of_other_pairs_Å": {"Ti–Ti": 3.73, "Ge–Ge": 3.73}, "lowest_mixture_of_other_formulas": [{"formula": "TiFeGe", "space_group": "Pnma", "share_of_atoms": 0.75, "formation_energy_eV_per_atom": -0.513, "structure_is_from": "our own calculations"}, {"formula": "Fe", "share_of_atoms": 0.25}], "energy_above_that_mixture_meV_per_atom": 127}, "structure": {"cell": {"a": 3.73, "c": 3.888}, "sites": [["Fe", "2e", 0, 0.5, 0.5], ["Ti", "1a", 0, 0, 0], ["Ge", "1c", 0.5, 0.5, 0]], "relaxed_in": "r²SCAN", "before_relaxation": {"source": "a calculated one from the Open Quantum Materials Database", "space_group": "P4/mmm", "cell": {"a": 4.027, "c": 2.994}, "sites": [["Fe", "2e", 0, 0.5, 0.5], ["Ti", "1a", 0, 0, 0], ["Ge", "1c", 0.5, 0.5, 0]]}}, "notes_on_the_results": {"notes": ["The crystal's relaxation moved far from the starting structure.", "The formation energy is relative to ferromagnetic bcc Fe, ω-Ti (lower in r²SCAN than its usual form) and diamond Ge.", "Another structure of this formula, one from the Materials Project in space group Fm-3m, lies 32 meV per atom below the crystal. That structure has a formation energy of −0.289 eV per atom and 11.8 Å³ per atom, and is listed with 4 atoms in its primitive cell. On its own mesh of k-points, that structure's gap is 0.5 eV in r²SCAN (a full calculation, which looks between those k-points, may find it up to 1 eV narrower, or closed)."]}, "run_times": {"relaxation_and_ground_state": ["The learned potential PET-OMat, first guess at the structure, which DFT may not use (4 atoms): 12 s on 4 vCPUs (AMD EPYC).", "r²SCAN single point, 3 runs (4 atoms, spin-polarised): from 15 s (180 k-points) to 17 s (576 k-points, light settings) on 4 vCPUs, summing to 48 s.", "r²SCAN relaxation, 2 runs (4 atoms, spin-polarised): 10 s (686 k-points, 4 steps) and 51 s (784 k-points, 13 steps) on 4 vCPUs.", "r²SCAN relaxation, 5 runs (spin-polarised): from 10 s (8 atoms, 384 k-points, 4 steps) to 28 s (4 atoms, 3,920 k-points, 6 steps) on 16 vCPUs, summing to 82 s.", "r²SCAN single point, 20 runs: from 3 s (4 atoms, 588 k-points, light settings) to 51 s (16 atoms, 160 k-points, spin-polarised, light settings) on 4 vCPUs, summing to 3.9 min.", "r²SCAN single point (16 atoms, 392 k-points, spin-polarised): 23 s on 16 vCPUs (Intel Xeon).", "r²SCAN single point with band energies (4 atoms, 3,920 k-points, bands at 354 k-points, spin-polarised): 12 s on 16 vCPUs (Intel Xeon).", "Together these used 55 vCPU-minutes."]}}